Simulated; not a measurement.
{"formula": "Ti4ZnGa5", "space_group": "P4/m", "property": "optical response and colour of a metal", "method": {"name": "r²SCAN", "program": "dft", "known_error": "In our tests on 21 metals, its reflectance near 633 nm missed the measured one by 4 percentage points in the median, but by 19 to 28 in copper, TiN and AuAl₂, and in an earlier test by 38 in VN."}, "notes": ["The spectrum is that of independent particles, without local fields or spin–orbit coupling. The free electrons' damping isn't calculated, but taken as 0.1 eV. The transitions between bands are smeared by 0.1 eV, and their lifetimes, which would smooth peaks and dips, are left out.", "A reflectance is a flat surface's at normal incidence, and the colour is that of its mirror reflection in daylight. They and ε are means over polarisations. The film is free-standing and has that mean ε, and the sunlight is AM1.5G. The sphere is far smaller than the wavelength, and a value for a range is a mean over photon energy.", "The lowest plasmon is taken as the first energy at which ε₁ rises through zero with an ε₂ under 2, or under 5 if that zero is sharp. The strongest peak of energy loss can lie far higher. Over 8 eV ε₁ often grazes zero, so the plasmon can be many eV wide, and another zero could have counted. Its energy hasn't been tested against measurement."], "values": {"unscreened_plasma_energy_of_free_electrons_eV": 3.29, "least_unscreened_plasma_energy_over_polarisations_eV": 2.97, "polarisation_of_plasmon_and_onset": "across c", "lowest_plasmon_eV": 15.87, "interband_onset_eV": null, "reflectance_percent": {"450 nm": 48, "550 nm": 49, "633 nm": 51, "650 nm": 51}, "permittivity_at_633_nm": {"ε1": 3.9, "ε2": 20}, "interband_ε2": {"0.5 eV": 62, "0.75 eV": 37, "1 eV": 27, "1.25 eV": 28, "1.5 eV": 23, "2 eV": 20, "3 eV": 16, "5 eV": 15}, "colour_CIELAB": {"L*": 76, "a*": 1, "b*": 2, "C*": 2}, "sunlight_absorbed_by_an_opaque_piece_percent": 46, "daylight_through_a_10_nm_film_percent": 24, "width_of_hyperbolic_range_eV": 0.0, "absorption_of_a_small_sphere_in_water_um2_per_um3": {"400 to 700 nm": 13, "700 to 1350 nm": 5.3}, "mean_interband_ε2_from_800_to_2500_nm": 32}, "structure": {"cell": {"a": 6.238, "c": 3.966}, "sites": [["Ti", "4j", 0.1258, 0.304, 0], ["Zn", "1b", 0, 0, 0.5], ["Ga", "1c", 0.5, 0.5, 0], ["Ga", "4k", 0.1818, 0.6079, 0.5]], "relaxed_in": "r²SCAN", "starting_structure": "a calculated one, made by putting other elements into a structure from the Materials Project or the Crystallography Open Database and relaxing it with the learned potential PET-OMat"}, "ground_state": {"method": "r²SCAN", "program": "dft", "energy_above_hull_meV_per_atom": 24, "magnetic_order": "none"}, "notes_on_the_results": {"notes": ["The free electrons' plasma energy is 3.29 eV (3.4 across c and 3.0 along c). The plasmon is given for light polarised across c, where the crystal conducts best. That polarisation's ε₁ first rises through zero at 1.06 eV, but with an ε₂ of 26 that is too damped to count as a plasmon. The lowest zero that is sharp, or has little loss, is the plasmon at 15.87 eV.", "Up to 8 eV, the mean ε₂ of the transitions between bands has a local peak of 17 at 5.3 eV. For light polarised across c, the ε₂ of the transitions between bands is already over 1 at 0.3 eV, the lowest energy that is looked at, so no onset is given. A clear window, in which it stays under 1 just above the plasmon, is looked for only where the plasmon lies under 5 eV.", "The absorption of a small sphere of it in water has no strong, clear peak between 0.5 and 5 eV, but rises to 33 μm² per μm³ by 5 eV. The sphere's plasmon needs ε₁ near −3.5 and a small ε₂.", "From 5.06 eV to 5.51 eV, ε₁ is negative for one polarisation and positive for another, and that is the widest of several such stretches. But to count as hyperbolic it has to be larger in size than ε₂ in both, and no such range is 0.05 eV wide. Within that stretch it comes nearest at 5.40 eV, where ε is −5.8 + 18i across c and 1.1 + 14i along c."]}, "run_times": {"this_property": ["r²SCAN single point with independent-particle optics (10 atoms, 400 k-points, 200-point k-mesh for the optics, 131 bands, k·p interpolation between the k-points): 63 s on 4 vCPUs (AMD EPYC)."]}}